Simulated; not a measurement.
{"formula": "MgMnTeO6", "space_group": "P312", "property": "refractive index and optical absorption", "method": {"name": "r²SCAN+U by independent particles, moved to HSE06's gap, without excitons, local fields, phonons or spin–orbit coupling", "program": "dft", "known_error": "We have no test on magnets, and in our tests on 54 other crystals with direct gaps over 1.2 eV, it missed the refractive index measured below the gap by 3% on average."}, "notes": ["In a magnet one shift for all transitions is crude, and those within an ion's own shell, which colour many such crystals, are missing. If p, d or f levels of Te form a band edge, spin–orbit coupling mixes them, which can brighten a weak or forbidden transition, though not one that parity forbids, and can shrink the spread between polarisations.", "The onsets share the error of HSE06's gap. In our tests on 44 magnetic insulators of 3d metals, HSE06 missed the measured gap, mostly an edge of absorption, by 0.7 eV on average, and was usually too wide.", "The remaining notes are on the crystal's structure and ground state.", "In our tests on oxides, the gap in r²SCAN with a U missed measured ones by 0.5 eV on average, and was about as often too wide as too narrow.", "r²SCAN+U can choose the wrong magnetic order, or give one to a crystal that really has none."], "caution": "Some of these results are doubtful; see the notes after them.", "structure": {"cell": {"a": 4.97, "c": 4.535}, "sites": [["Mg", "1a", 0, 0, 0], ["Mn", "1d", "1/3", "2/3", 0.5], ["Te", "1f", "2/3", "1/3", 0.5], ["O", "6l", 0.0035, 0.3578, 0.7298]], "relaxed_in": "r²SCAN+U (U = 1.7 eV on Mn)", "starting_structure": "a calculated one, made by putting other elements into a structure from the Materials Project or the Crystallography Open Database and relaxing it with the learned potential PET-OMat"}, "values": {"refractive_index_at_long_wavelengths": 2.07, "electronic_permittivity": 4.31, "refractive_index_at_589_nm": 2.14, "refractive_index_at_589_nm_by_polarisation": {"across c": 2.21, "along c": 2.0}, "birefringence_at_long_wavelengths": 0.181, "birefringence_at_589_nm": 0.206, "abbe_number": 22, "onset_of_direct_absorption_at_1_per_μm_eV": 4.14, "onset_above_band_gap_eV": 0.27, "onset_of_direct_absorption_at_10_per_μm_eV": 4.35, "direct_absorption_at_589_nm_per_μm": 0, "efficiency_of_an_ideal_solar_cell_0.5_μm_thick_by_direct_absorption_percent": 0.0}, "ground_state": {"method": "r²SCAN+U", "program": "dft", "energy_above_hull_meV_per_atom": 0, "magnetic_order": "antiferromagnetic"}, "notes_on_the_results": {"notes": ["Every transition is moved up by 1.26 eV, which makes the least direct gap 4.10 eV, as in HSE06. The band gap in HSE06 is 3.87 eV, and without phonons nothing is absorbed between the two.", "The transition across r²SCAN+U's least direct gap is weak: its Kane energy 2|p|²/m is 0.02 eV, as a mean over polarisations (0.02 across c and 0.00 along c). The first transition at that point whose mean Kane energy is 1 eV or more lies 3.06 eV higher.", "Some polarisation reaches 1 per μm at 4.11 eV, and at 4.20 eV all of them do, a spread of 0.09 eV. By axis, it is first reached at 4.13 eV across c and 4.18 eV along c.", "Up to 11 eV, the mean ε₂, smoothed, has peaks of 4.3 at 5.2 eV and 5.1 at 5.9 eV.", "The order of its spins splits polarisations that the given structure makes alike, so the spread of the onsets is unsure, and the birefringence may owe something to that order."]}, "run_times": {"this_property": ["HSE06 single point with band energies (18 atoms, 36 k-points, bands at 5 k-points, spin-polarised): 45 s on 16 vCPUs (AMD EPYC).", "r²SCAN+U single point with independent-particle optics, 2 runs (18 atoms, 256 k-points, spin-polarised): 42 s (1 k-point for the optics, 37 empty bands) and 54 min (57 empty bands) on 16 vCPUs (AMD EPYC).", "Together these used 15 vCPU-hours."]}}